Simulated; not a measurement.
{"formula": "BaCaAs2", "space_group": "P-6m2", "property": "Seebeck coefficient against doping and temperature", "of": {"carriers": "holes"}, "method": {"name": "Boltzmann equation at a constant relaxation time, on r²SCAN's bands with spin–orbit coupling and without rVV10", "program": "The DFT code and BoltzTraP2 26.3.1", "known_error": "In our tests on six undoped semimetals at 300 K, it had the wrong sign in four, and missed the measured coefficients by 9 to 177 μV/K. In later tests with the DFT code on ScAs and WSi₂, whose bands overlap by over 1 eV, it had the right signs, and missed their small coefficients by up to 7 μV/K. In our tests on 18 doped crystals with gaps under 1 eV in r²SCAN, it missed 76 measured coefficients by 24 μV/K in the median, and nine in ten by under 100."}, "notes": ["BoltzTraP2 interpolated the bands from 139 k-points that symmetry leaves distinct, and misses further points near the edges by about 1 meV.", "The undoped values hang on the gap, and the coefficient above all on the assumption that electrons and holes have the same relaxation time.", "Each mass is that of one parabolic band with as many holes and the same conductivity or Seebeck coefficient. Those are of the holes alone, and count the undoped crystal's own among them.", "The values without an axis are for grains of all orientations side by side.", "While one sign of carrier conducts, the coefficient depends on how the relaxation time changes with energy, and not on its length. The second set of values has scattering in proportion to the density of states, which in doped crystals missed measurements by more, nearly always falling short, and sometimes had the wrong sign.", "Doping only moves the Fermi level in the static crystal's bands, which is crude at 10²¹ per cm³. Phonon drag and polarons are left out, and whether the crystal can be so doped or so heated isn't calculated."], "caution": "Some of these results are doubtful; see the notes after them.", "structure": {"cell": {"a": 4.751, "c": 6.362}, "sites": [["Ba", "1a", 0, 0, 0], ["Ca", "1d", "1/3", "2/3", 0.5], ["As", "2i", "2/3", "1/3", 0.3019]], "relaxed_in": "r²SCAN+rVV10", "starting_structure": "a calculated one from the Open Quantum Materials Database"}, "values": {"net_doping_per_cm3": [1e+18, 1e+19, 1e+20, 1e+21], "seebeck_coefficient_microvolt_per_K": {"300 K": [92, 245, 98, 38], "600 K": [-123, 27, 176, 84], "900 K": [-125, -92, 158, 126]}, "seebeck_coefficient_with_scattering_by_density_of_states_microvolt_per_K": {"300 K": [-91, 181, 49, -4], "600 K": [-178, -118, 82, -3], "900 K": [-155, -152, -24, 10]}, "seebeck_coefficient_by_axis_microvolt_per_K": {"a": {"300 K": [278, 250, 99, 39], "600 K": [74, 199, 183, 84], "900 K": [63, 106, 223, 125]}, "c": {"300 K": [-66, 237, 97, 36], "600 K": [-209, -101, 166, 84], "900 K": [-197, -181, 78, 127]}}, "conductivity_over_relaxation_time_1e18_per_ohm_m_s": {"300 K": [0.077, 0.39, 3.5, 24], "600 K": [0.9, 0.81, 3.2, 22], "900 K": [2.8, 2.6, 3.2, 19]}, "conductivity_over_relaxation_time_by_axis_1e18_per_ohm_m_s": {"a": {"300 K": [0.053, 0.35, 3.2, 23], "600 K": [0.41, 0.52, 2.9, 20], "900 K": [1.2, 1.2, 2.7, 17]}, "c": {"300 K": [0.12, 0.47, 4.2, 27], "600 K": [1.9, 1.4, 3.8, 24], "900 K": [6.0, 5.3, 4.4, 21]}}, "undoped_seebeck_coefficient_microvolt_per_K": {"300 K": -183, "600 K": -137, "900 K": -128}, "undoped_seebeck_coefficient_with_scattering_by_density_of_states_microvolt_per_K": {"300 K": -260, "600 K": -182, "900 K": -155}, "undoped_seebeck_coefficient_by_axis_microvolt_per_K": {"a": {"300 K": 50, "600 K": 55, "900 K": 58}, "c": {"300 K": -287, "600 K": -217, "900 K": -198}}, "undoped_conductivity_over_relaxation_time_1e18_per_ohm_m_s": {"300 K": 0.084, "600 K": 0.93, "900 K": 2.8}, "undoped_conductivity_over_relaxation_time_by_axis_1e18_per_ohm_m_s": {"a": {"300 K": 0.039, "600 K": 0.41, "900 K": 1.2}, "c": {"300 K": 0.18, "600 K": 2.0, "900 K": 6.1}}, "undoped_carriers_of_each_sign_per_cm3": {"300 K": 5.4e+17, "600 K": 6.7e+18, "900 K": 2.3e+19}, "fermi_level_below_the_valence_band_top_eV": {"300 K": [-0.06, 0.0, 0.1, 0.33], "600 K": [-0.09, -0.06, 0.07, 0.3], "900 K": [-0.12, -0.1, 0.01, 0.26]}, "conductivity_mass_in_electron_masses": {"300 K": [0.72, 0.73, 0.8, 1.2], "600 K": [0.82, 0.82, 0.88, 1.3], "900 K": [1.0, 1.0, 1.1, 1.5]}, "seebeck_mass_in_electron_masses": {"300 K": [0.69, 0.69, 0.76, 1.3], "600 K": [0.81, 0.81, 0.89, 1.5], "900 K": [1.0, 1.0, 1.1, 1.6]}, "highest_power_factor_over_relaxation_time_1e10_W_per_m_K2_s": {"300 K": 4.1, "600 K": 15, "900 K": 30}, "doping_at_that_power_factor_per_cm3": {"300 K": 4e+20, "600 K": 1e+21, "900 K": 1e+21}, "seebeck_coefficient_at_that_power_factor_microvolt_per_K": {"300 K": 58, "600 K": 84, "900 K": 126}, "with_a_coefficient_of_at_least_100_microvolt_per_K": {"highest_power_factor_over_relaxation_time_1e10_W_per_m_K2_s": {"300 K": 3.4, "600 K": 14}, "doping_at_that_power_factor_per_cm3": {"300 K": 7e+19, "600 K": 6e+20}, "seebeck_coefficient_at_that_power_factor_microvolt_per_K": {"300 K": 119, "600 K": 100}}, "gap_of_these_bands_eV": 0.15}, "ground_state": {"method": "r²SCAN+rVV10", "program": "dft", "energy_above_hull_meV_per_atom": 2, "magnetic_order": "none"}, "notes_on_the_results": {"notes": ["The undoped crystal's own electrons and holes change the coefficient by 10 μV/K or more up to 10¹⁸ per cm³ at 300 K, up to 10¹⁹ at 600 K and up to 10²⁰ at 900 K, and the second set's often at heavier doping and lower temperature too. Those values, of which some even have their sign reversed, hang on the gap, and on giving electrons and holes the same relaxation time. r²SCAN usually makes a gap too narrow. HSE06 gives these bands a gap of 0.44 eV.", "The bands have a gap of 0.15 eV, against a gap of 0.22 eV without spin–orbit coupling. A narrow gap or an overlap can change much with the method, and these results with it.", "Within 0.3 eV of their top, the valence bands have maxima at Γ (one valley) and at Γ (one valley, 0.17 eV lower).", "The highest power factor is sought among the dopings of 10¹⁷ to 10²¹ per cm³ that give the coefficient the carriers' own sign, and leave the Fermi level within 0.5 eV of the gap. At 600 and 900 K it is still rising at one of those limits. At 300 and 600 K its coefficient is under 100 μV/K in size, so the carriers' own conduction of heat would leave a poor thermoelectric.", "The remaining notes are on the crystal's structure and ground state.", "In r²SCAN+rVV10, a gap as narrow as this crystal's is often half the real one, or less."]}, "run_times": {"this_property": ["r²SCAN single point, 2 runs (4 atoms): 5 s (100 k-points) and 7 s (384 k-points) on 4 vCPUs (AMD EPYC).", "r²SCAN single point with band energies, 2 runs (4 atoms, 245 k-points): 9 s (bands at 12 k-points) and 21 s (bands at 104 k-points) on 4 vCPUs (AMD EPYC).", "r²SCAN+SOC single point with band energies, 3 runs (4 atoms, 180 k-points): from 13 s (bands at 20 k-points) to 19 s (bands at 37 k-points) on 4 vCPUs (AMD EPYC), summing to 49 s.", "r²SCAN+SOC single point with band energies (4 atoms, 180 k-points, bands at 82 k-points): 12 s on 16 vCPUs (AMD EPYC).", "BoltzTraP2, band interpolation and Boltzmann transport (4 atoms, 6 bands, 139 irreducible k-points): 14 s on 4 vCPUs (AMD EPYC).", "BoltzTraP2, band interpolation and search for valleys (4 atoms, 6 bands, 139 irreducible k-points): 12 s on 4 vCPUs (AMD EPYC).", "Together these used 11 vCPU-minutes."]}}